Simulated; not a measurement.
{"what": "The least recoil energy that knocks F off a surface, as in sputtering and in the ion step of plasma atomic layer etching", "surface": "bare TiN(100), then modified (added F: 16 in the cell, or 22.4 per nm²)", "kick": "It's given to the F atom, along the outward normal.", "series": "Other records change the material, its ending, the modifier, its coverage, the kicked atoms or the angle.", "method": "Born–Oppenheimer molecular dynamics in plane-wave PAW DFT, with r²SCAN in VASP, a cutoff of 400 eV and no dipole correction. It has a shifted 2×2 mesh, Gaussian smearing of 0.2 eV, whose free energy it follows, and the PAW files F, N and Ti_pv.", "search": "The kicked atoms are given one common velocity, and the rest start still, at 0 K. Velocity Verlet moves them on VASP's forces, with no thermostat and a time step that keeps each move under about 0.1 Å. As bonds stretch, the electrons are solved again from spin-polarised starts, and a lower state is taken. A trial near the threshold then goes back to about where that state became the lower. The energy that it still gains is added to the outward motion of the kicked atoms and their ligands. A trial ends once the leading atom has turned back, or has come clear, with whatever it carries, by 2.5 Å more than the covalent radii's sum and at least 4 Å, or by 0.8 Å less once it's over the whole slab and pulled by under 0.2 eV/Å. One that does neither in 1.6 ps or 700 steps, or that nears the slab's next image, counts as not leaving. One that is clear counts as leaving if it has energy to spare. That is its kinetic energy along the normal, less the binding that remains and the numerical drift of the total energy, of which a hot molecule, or one with atoms that weren't kicked, is charged only its rise's share. The binding comes from the slab and the fragment calculated apart, each neutral and as it stands. Kicks are tried until one that takes it off and one that doesn't lie within 6%. That assumes that a stronger kick never does less, which can fail where the atom runs into others or can take them with it. Where that seemed likely, a weaker kick was tried too.", "limits": "This is one site and one direction, and counts only the first flight. What leaves is taken to be neutral, and the electrons stay in their lowest state that was found. Their total spin is free to change, which a real flight may be too quick for, and would then cost more. There are no vibrations, which would spread the threshold, and no spin–orbit coupling, which would lower it for a heavy open-shell atom. It isn't the ion energy at which sputtering begins, since an ion passes on only part of its energy, and that has to be turned outwards.", "check_against_measurements": "Three thresholds in r²SCAN were checked against electron-beam damage. A threshold's largest part is the energy to free an atom, which was checked by 24 elements' cohesive energies, without zero-point or spin–orbit terms. In r²SCAN those are a mean of 0.36 eV (6%) off, and the differences between elements 0.51 eV (25%), of which 94% have the right sign. The three thresholds meet the marks that were set beforehand, and those differences miss theirs, of 20%. Neither check has a surface of this sort, so it's unchecked.", "slab": "Ti₃₂F₁₆N₃₂, over 71 Å². The slab was cut from the bulk crystal, with 4 atomic layers. The lowest 2 are held at the bulk's places. The modified layer is the lowest, in r²SCAN+rVV10 in our DFT code, of those that learned potentials proposed after 27,015 trial structures. A plasma leaves a layer that is less ordered, and often thicker. A plane of 8 F lies under all the host's free atoms, and parts them from the held layers by 4.0 Å. So the top is in effect a thin sheet on that plane, which a real surface may not form. Its lattice is r²SCAN+rVV10's, from our DFT code. Its free atoms were relaxed in r²SCAN in VASP, to a largest force of 0.03 eV/Å.", "threshold_in_r²SCAN": {"eV": 5.77, "between_eV": [5.62, 5.929], "found": "where the spare energy vanishes, by interpolation", "the_F_leaves_just_above_it_as": "F", "ratio_to_the_frozen_removal_energy": 1.09}, "the_kicked_atoms": {"about": "In r²SCAN, before the kick. Bonds are judged by distance, up to 1.25 times the covalent radii's sum, but none is counted between a compound's cations, and only one for an H on a non-metal. Bader's charges scatter by about 0.1 e between like atoms.", "kicked_mass_Da": 19.0, "depth_of_the_F_under_the_highest_atom_Å": 0.0, "bonds_to_the_rest_Å": {"F–Ti": [1.76]}, "Bader_charges_e": {"the_kicked_F": -0.57, "mean_of_the_atoms_that_hold_it": {"Ti": 2.06}}}, "frozen_removal_energy": {"about": "The energy to take the kicked atoms far away with every atom frozen, theirs and the slab's, as single points on the r²SCAN structure. The slab and the free atoms are each neutral, and each the lowest that a few starting spins led to. The other methods start from r²SCAN's electronic states, and only rVV10 has long-range dispersion. Nothing relaxes, so it's more than a desorption energy.", "eV": {"r²SCAN": 5.32, "r²SCAN+rVV10": 5.42, "PBEsol": 5.49, "RPBE": 4.88}, "the_methods": "agree that it costs energy", "spread_eV": 0.62, "spread_%_of_r²SCAN's": 11.6, "moments_in_r²SCAN_μB": {"free F": 1, "the slab that is left": 0.0}}, "trials_in_r²SCAN": [{"kick_eV": 5.62, "outcome": "F comes clear, but would fall back", "after_fs": 71, "steps_calculated": 36, "highest_rise_Å": 2.48, "kinetic_energy_along_the_normal_eV": 0.35, "binding_that_remains_eV": 0.5, "spare_eV": -0.16, "gained_by_changes_of_spin_state_eV": 0.02, "drift_of_the_total_energy_%_of_the_kick": 0.2}, {"kick_eV": 5.929, "outcome": "F leaves", "after_fs": 60, "steps_calculated": 33, "highest_rise_Å": 2.5, "kinetic_energy_along_the_normal_eV": 0.72, "binding_that_remains_eV": 0.51, "spare_eV": 0.17, "gained_by_changes_of_spin_state_eV": 0.02, "drift_of_the_total_energy_%_of_the_kick": 0.8}, {"kick_eV": 7.745, "outcome": "F leaves", "after_fs": 41, "steps_calculated": 29, "highest_rise_Å": 2.58, "kinetic_energy_along_the_normal_eV": 2.62, "binding_that_remains_eV": 0.47, "spare_eV": 2.15, "gained_by_changes_of_spin_state_eV": 0.07, "drift_of_the_total_energy_%_of_the_kick": 0.0}], "the_slowest_flight_that_left": {"about": "In r²SCAN, after the kick of 5.929 eV. The rise, the kinetic energy and the pull are along the normal, for the centre of mass of the kicked atoms with any ligands that hung on them, less any that have broken away. Their moment is that within the PAW spheres, which hold only part of it.", "columns": ["fs", "rise_Å", "kinetic_energy_eV", "the_cell's_potential_energy_eV", "pull_back_eV_per_Å", "moment_μB"], "rows": [[7.34, 0.53, 4.21, 1.7, 4.19, 0.0], [16.66, 1.06, 2.33, 3.46, 2.89, 0.0], [29.38, 1.59, 1.26, 4.55, 1.39, 0.33], [42.86, 2.02, 0.9, 4.98, 0.53, 0.51], [59.7, 2.5, 0.72, 4.87, 0.2, 0.58]], "hardest_pull_eV_per_Å": 4.2, "at_a_rise_of_Å": 0.45, "as_F_comes_clear": {"angle_from_the_normal_deg": 0, "kinetic_energy_of_its_sideways_motion_eV": 0.0, "kinetic_energy_of_the_slab_eV": 0.38, "largest_move_of_an_atom_of_the_slab_Å": 0.25}}, "least_energy_of_a_particle_that_could_give_the_kick": {"about": "By the kinematics of one elastic head-on collision, from the r²SCAN threshold. They hold only for one direct hit from behind the atom, as by an electron that has crossed a thin foil, and aren't thresholds for a plasma's ions.", "an_ion_eV": {"He": 10.0, "Ne": 5.78, "Ar": 6.61, "Kr": 9.58, "Xe": 13.1}, "an_electron_keV": 47.7}, "tests_of_the_method": {"The frozen removal energy in r²SCAN on a shifted 4×4 mesh": {"eV": 5.31, "difference_eV": -0.01, "difference_%": -0.2}}, "structure": {"about": "In Å, with atoms counted from 0.", "cell": [[8.449, 0.0, 0.0], [0.0, 8.449, 0.0], [0.0, 0.0, 24.1]], "symbols": ["Ti", "Ti", "Ti", "Ti", "Ti", "Ti", "Ti", "Ti", "N", "N", "N", "N", "N", "N", "N", "N", "Ti", "Ti", "Ti", "Ti", "Ti", "Ti", "Ti", "Ti", "N", "N", "N", "N", "N", "N", "N", "N", "Ti", "Ti", "N", "N", "Ti", "Ti", "N", "N", "F", "F", "F", "F", "Ti", "Ti", "N", "N", "Ti", "Ti", "N", "N", "F", "F", "F", "F", "Ti", "Ti", "N", "N", "Ti", "Ti", "N", "N", "F", "F", "F", "F", "Ti", "Ti", "N", "N", "Ti", "Ti", "N", "N", "F", "F", "F", "F"], "positions": [[2.112, 4.224, 2.0], [4.224, 6.336, 2.0], [2.112, 0.0, 2.0], [4.224, 2.112, 2.0], [6.336, 4.224, 2.0], [0.0, 6.336, 2.0], [6.336, 0.0, 2.0], [0.0, 2.112, 2.0], [4.224, 4.224, 2.0], [6.336, 6.336, 2.0], [4.224, 0.0, 2.0], [6.336, 2.112, 2.0], [0.0, 4.224, 2.0], [2.112, 6.336, 2.0], [0.0, 0.0, 2.0], [2.112, 2.112, 2.0], [4.224, 4.224, 4.112], [6.336, 6.336, 4.112], [4.224, 0.0, 4.112], [6.336, 2.112, 4.112], [0.0, 4.224, 4.112], [2.112, 6.336, 4.112], [0.0, 0.0, 4.112], [2.112, 2.112, 4.112], [6.336, 4.224, 4.112], [0.0, 6.336, 4.112], [6.336, 0.0, 4.112], [0.0, 2.112, 4.112], [2.112, 4.224, 4.112], [4.224, 6.336, 4.112], [2.112, 0.0, 4.112], [4.224, 2.112, 4.112], [8.448, 8.447, 8.076], [2.11, 10.559, 8.076], [2.112, 8.448, 8.173], [4.224, 10.561, 8.173], [2.111, 8.448, 10.404], [4.224, 10.56, 10.404], [4.224, 8.448, 10.116], [6.336, 10.56, 10.116], [8.448, 8.448, 6.103], [2.112, 10.56, 6.102], [2.11, 8.448, 12.169], [8.449, 6.337, 12.169], [10.562, 6.337, 8.076], [4.225, 8.449, 8.076], [4.224, 6.336, 8.173], [6.336, 8.448, 8.173], [4.223, 6.336, 10.404], [6.336, 8.448, 10.404], [6.336, 6.335, 10.116], [8.448, 8.448, 10.116], [10.56, 6.336, 6.102], [4.224, 8.448, 6.103], [4.224, 6.336, 12.169], [10.559, 4.223, 12.169], [6.337, 10.561, 8.076], [0.001, 12.674, 8.076], [0.0, 10.561, 8.173], [2.112, 12.672, 8.173], [-0.001, 10.56, 10.404], [2.112, 12.672, 10.404], [2.112, 10.56, 10.116], [4.223, 12.672, 10.116], [6.336, 10.56, 6.102], [0.0, 12.673, 6.103], [0.0, 10.561, 12.169], [6.334, 8.448, 12.169], [12.672, 4.222, 8.076], [6.335, 6.335, 8.076], [6.336, 4.224, 8.173], [8.449, 6.336, 8.173], [6.336, 4.223, 10.404], [8.448, 6.335, 10.404], [8.448, 4.224, 10.116], [10.561, 6.336, 10.116], [12.673, 4.224, 6.103], [6.336, 6.336, 6.102], [6.334, 4.224, 12.169], [12.673, 2.112, 12.169]], "held_atoms": [0, 1, 2, 3, 4, 5, 6, 7, 8, 9, 10, 11, 12, 13, 14, 15, 16, 17, 18, 19, 20, 21, 22, 23, 24, 25, 26, 27, 28, 29, 30, 31], "kicked_atoms": [43], "direction_of_the_kick": [0, 0, 1], "moves_of_over_0.2_Å_by_the_end_of_the_trial_at_5.929_eV": {"F 43": [0.0, 0.0, 2.5], "N 71": [0.0, 0.0, 0.25]}}, "run_times": ["r²SCAN relaxation in VASP (80 atoms): 1,964 s on 32 vCPUs (AMD EPYC).", "single point in VASP (r²SCAN), 7 runs (79 to 80 atoms): 205 to 1,221 s each on 32 vCPUs (AMD EPYC, Intel Xeon).", "single points of a free atom or molecule in VASP, in several spin states (r²SCAN) (1 atoms): 45 s on 16 vCPUs (AMD EPYC).", "a leg of a r²SCAN trajectory in VASP, 9 runs (80 atoms): 2,440 to 9,154 s each on 32 vCPUs (AMD EPYC, Intel Xeon).", "single points in VASP (r²SCAN, r²SCAN+rVV10, PBEsol, RPBE), 2 runs (79 to 80 atoms): 480 to 615 s each on 32 vCPUs (AMD EPYC).", "single points of a free atom or molecule in VASP, in several spin states (r²SCAN, r²SCAN+rVV10, PBEsol, RPBE) (1 atoms): 59 s on 16 vCPUs (AMD EPYC).", "r²SCAN single point in VASP, with Bader's charges by critic2 (80 atoms): 287 s on 32 vCPUs (AMD EPYC)."]}